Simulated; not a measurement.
{"formula": "Cs2Rb5Au3O2", "space_group": "I4/mmm", "property": "effective masses", "method": {"name": "r²SCAN without spin–orbit coupling or phonons, as the bare bands' conductivity masses, averaged over each edge's carriers at 300 K", "program": "The DFT code and BoltzTraP2 26.3.1"}, "notes": ["A carrier's mass is the harmonic mean over directions.", "The distance to the next band is the least at one k-point, among the states within 0.1 eV of the edge.", "Spin–orbit coupling on its heavy atoms can change the masses markedly.", "Values are capped at 50 mₑ. A heavier mass is only rough, and the interpolation's noise can make it far too light.", "Coordinates of k are in the reciprocal axes of the conventional cell.", "The remaining notes are on the crystal's structure and ground state.", "In an intermetallic compound, boride, carbide or silicide of a transition metal, the gap in r²SCAN can be too wide as well as too narrow."], "caution": "Some of these results are doubtful; see the notes after them.", "structure": {"cell": {"a": 5.532, "c": 28.686}, "sites": [["Cs", "4e", 0, 0, 0.1918], ["Rb", "2a", 0, 0, 0], ["Rb", "8g", 0, 0.5, 0.094], ["Au", "2b", 0, 0, 0.5], ["Au", "4e", 0, 0, 0.3235], ["O", "4e", 0, 0, 0.0972]], "relaxed_in": "r²SCAN", "starting_structure": "a calculated one from the Alexandria database"}, "values": {"electron_mass_mₑ": 0.58, "electron_masses_by_direction_mₑ": {"in the ab plane": 0.39, "along c": "over 50"}, "electron_density_of_states_mass_mₑ": 1.7, "effective_density_of_conduction_states_at_300_K_per_cm3": 5.8e+19, "conduction_bottom_at": "zone-boundary point k = (0.5, 0, 0.5)", "distance_to_the_next_conduction_band_eV": 0.38, "hole_mass_mₑ": 1.7, "hole_masses_by_direction_mₑ": {"in the ab plane": 1.2, "along c": "over 50"}, "hole_density_of_states_mass_mₑ": 6.4, "effective_density_of_valence_states_at_300_K_per_cm3": 4e+20, "valence_top_at": "Γ", "distance_to_the_next_valence_band_eV": 0.0}, "ground_state": {"method": "r²SCAN", "program": "dft", "energy_above_hull_meV_per_atom": 12, "magnetic_order": "none"}, "notes_on_the_results": {"notes": ["Electrons, whose edge lies at the zone-boundary point k = (0.5, 0, 0.5): 0.39 mₑ in the ab plane and 76 along c, with a harmonic mean of 0.58. Their density-of-states mass, with all bands and valleys, is 1.75 mₑ. At the edge's own wavevector, the next band lies 0.43 eV higher. Among the states within 0.1 eV of the edge, that vertical distance falls to about 0.38 eV.", "Holes, whose edge lies at Γ: 1.17 mₑ in the ab plane and over 300 along c, with a harmonic mean of 1.75. Their density-of-states mass, with all bands and valleys, is 6.38 mₑ. Two bands meet at the edge, to within 5 meV.", "With spin–orbit coupling the valence top is at a point near k = (0, 0, 0.4), so the holes' masses may differ from these.", "The gap of these bands, 0.58 eV, is well under HSE06's with spin–orbit coupling, 1.27, so their edges may be other states than the real ones, or have other shapes."], "on_the_method": {"known_error": "These bands' gap is far from HSE06's, which our tests don't cover, and a light band's mass can then be off by a factor of two or more."}}, "run_times": {"this_property": ["r²SCAN single point with band energies, 2 runs (12 atoms, 64 k-points): 12 s (bands at 1 k-point) and 26 s (bands at 21 k-points) on 4 vCPUs (Intel Xeon).", "r²SCAN single point with band energies, 5 runs (12 atoms, 64 k-points): from 15 s (bands at 106 k-points) to 52 s (bands at 320 k-points) on 16 vCPUs, summing to 2.2 min.", "BoltzTraP2, band interpolation and Boltzmann transport (12 atoms, 7 bands, 581 irreducible k-points): 9 s on 4 vCPUs (Intel Xeon).", "Together these used 38 vCPU-minutes."]}}